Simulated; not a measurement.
{"formula": "AgNiO2", "space_group": "R-3m", "property": "magnetic ground state among collinear orders", "method": {"name": "r²SCAN+U (U = 2.4 eV on Ni)", "program": "dft", "known_error": "On oxides and halides with a U in our tests, it told rightly whether a magnet has a net moment or is an antiferromagnet in 158 of 184, missed measured ordered moments by 0.3 μB on average, and gave an order to 10 of 11 that really have none."}, "notes": ["The moments are spins alone, and a site's is that within a sphere whose radius is about 0.4 of its atom's shortest bond.", "The polarisation is averaged over about 0.1 eV."], "caution": "Some of these results are doubtful; see the notes after them.", "structure": {"cell": {"a": 2.946, "c": 18.313}, "sites": [["Ag", "3a", 0, 0, 0], ["Ni", "3b", 0, 0, 0.5], ["O", "6c", 0, 0, 0.1124]], "relaxed_in": "r²SCAN+U (U = 2.4 eV on Ni)", "starting_structure": "a measured one from the Crystallography Open Database"}, "values": {"magnetic_order": "ferromagnetic", "kind_of_order_is_decided_in_this_method": true, "net_moment_μB_per_formula_unit": 1.0, "magnetisation_T": 0.25, "spin_polarisation_at_fermi_level_percent": 100, "whole_band_gap_of_the_insulating_spin_eV": 2.39, "list_of_orders": [{"order": "parallel spins", "energy_meV_per_magnetic_atom": 0}, {"order": "spins opposed in none of the Ni–Ni pairs at 2.95 Å and half at 6.34 Å", "energy_meV_per_magnetic_atom": 12.4}, {"order": "spins opposed in none of the Ni–Ni pairs at 2.95 Å and all at 6.34 Å", "energy_meV_per_magnetic_atom": 20}, {"order": "spins opposed in 2/3 of the Ni–Ni pairs at 2.95 Å and 2/3 at 6.34 Å", "energy_meV_per_magnetic_atom": 40}]}, "ground_state": {"method": "r²SCAN+U", "program": "dft", "energy_above_hull_meV_per_atom": 0}, "notes_on_the_results": {"notes": ["By their coarse meshes of k-points, the list's energies can be several meV off.", "This is the lowest state found from 12 collinear starts. The list's distances and energies, per Ni, are from rougher runs with fewer k-points, on the structure relaxed from parallel spins. With the full k-points, and relaxed only where that promised a gain, the best other state of short period lies 22 meV per Ni higher. An order that turns over less often, as with two layers up and two down, lies closer to parallel spins, at +11.7 meV per Ni with the full k-points, but isn't counted as the best other state. The list leaves out further states, from +54 up.", "The electrons with a U may settle in several states, and this is the lowest that a search found in this cell.", "It is a half-metal, with its gap in the minority spin.", "The crystal comes out as a metal with its U, which suits insulators: a U favours moments, and an order of charges or orbitals that would open a gap can be missed."]}}